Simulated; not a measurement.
{"formula": "C24H16O4", "space_group": "C2", "property": "spin–orbit splittings at the band edges", "method": {"name": "r²SCAN with spin–orbit coupling", "program": "dft", "known_error": "In our tests on 11 semiconductors with no atom heavier than tellurium, r²SCAN's split-off energies were typically 5% under the measured ones (in Carrier and Wei, arXiv:cond-mat/0403409), while its gaps are usually too narrow, and its spin splittings have had only one test against measurement (Sakano et al., arXiv:1205.3005)."}, "notes": ["The bands, and so the gap, were made self-consistent with spin–orbit coupling, with no atom moved.", "Coordinates of k are in the reciprocal axes of the conventional cell.", "The remaining notes are on the crystal's structure and ground state.", "In a crystal of molecules, the gap in r²SCAN+rVV10 was typically 35 to 45% narrower than by G₀W₀ in our tests."], "structure": {"cell": {"a": 7.924, "b": 6.727, "c": 15.09, "beta": 100.54}, "sites": [["C", "4c", 0.031, 0, 0.2967], ["C", "4c", 0.0354, 0.5285, 0.7567], ["C", "4c", 0.0579, 0.9187, 0.383], ["C", "4c", 0.0671, 0.6649, 0.9151], ["C", "4c", 0.1204, 0.6504, 0.0836], ["C", "4c", 0.1347, 0.6085, 0.8422], ["C", "4c", 0.1343, 0.4014, 0.612], ["C", "4c", 0.1614, 0.4828, 0.6977], ["C", "4c", 0.1712, 0.7445, 0.9999], ["C", "4c", 0.1738, 0.0305, 0.2575], ["C", "4c", 0.1816, 0.1085, 0.1664], ["C", "4c", 0.2229, 0.8688, 0.4279], ["H", "4c", 0.0058, 0.3627, 0.5784], ["H", "4c", 0.0517, 0.8924, 0.5849], ["H", "4c", 0.0973, 0.036, 0.7382], ["H", "4c", 0.1562, 0.493, 0.0886], ["H", "4c", 0.1408, 0.904, 0.0005], ["H", "4c", 0.1953, 0.7158, 0.1446], ["H", "4c", 0.1917, 0.23, -0.002], ["H", "4c", 0.2391, 0.8018, 0.4944], ["O", "4c", 0.0556, 0.1556, 0.1107], ["O", "4c", 0.1193, 0.5012, 0.2637]], "relaxed_in": "r²SCAN+rVV10", "starting_structure": "a measured one from the Crystallography Open Database"}, "values": {"r²SCAN_gap_without_the_coupling_eV": 2.52, "r²SCAN_gap_with_the_coupling_eV": 2.52, "valence_top_at": "zone-boundary point k = (1, 0, −0.5)", "conduction_bottom_at": "zone-boundary point k = (1, 0, 0)", "valence_spin_splitting_meV": 0, "valence_spin_splitting_coefficient_α_eV_Å": "under 0.05", "conduction_spin_splitting_meV": 0, "conduction_spin_splitting_coefficient_α_eV_Å": "under 0.05"}, "ground_state": {"method": "r²SCAN+rVV10", "program": "dft", "energy_above_hull_meV_per_atom": 221, "magnetic_order": "none"}, "notes_on_the_results": {"notes": ["Without the coupling, neither edge is a threefold level that lies clear of the other bands, so no split-off energy is given.", "Spins at the valence edge: the band's two branches lie within 1 meV of each other. Near the zone-boundary point k = (1, 0, −0.5) they have no splitting that is linear in k, or one with a coefficient under 0.05 eV Å.", "Spins at the conduction edge: the band's two branches lie within 1 meV of each other. Near the zone-boundary point k = (1, 0, 0) they have no splitting that is linear in k, or one with a coefficient under 0.05 eV Å.", "The remaining notes are on the crystal's structure and ground state.", "Its volume ends 7% smaller than in the measured structure from which it began. The calculation leaves out thermal and zero-point expansion."]}, "run_times": {"this_property": ["r²SCAN single point (44 atoms, 24 k-points): 22 s on 4 vCPUs (Intel Xeon).", "r²SCAN single point (44 atoms, 98 k-points): 11 s on 16 vCPUs (AMD EPYC).", "r²SCAN single point with band energies, 3 runs (44 atoms, 24 k-points): from 16 s (bands at 33 k-points) to 48 s (bands at 80 k-points) on 16 vCPUs (Intel Xeon), summing to 82 s.", "r²SCAN+SOC single point with band energies (44 atoms, 24 k-points, with a search for the band edges over many further k-points): 2.1 min on 16 vCPUs (Intel Xeon).", "Together these used 59 vCPU-minutes."]}}